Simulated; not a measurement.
{"formula": "KCuMnS3", "space_group": "P2_1/m", "property": "plasma frequency and Fermi velocity", "method": {"name": "r²SCAN", "program": "The DFT code and BoltzTraP2 26.3.1", "known_error": "In our tests on 28 metals, its plasma frequencies missed the measured ones by 13% in the median and were mostly too high, most of all in the magnets Fe and FeSn, at 1.7 and 2.6 times the measured."}, "notes": ["BoltzTraP2 interpolated the bands from 333 irreducible k-points. The sums over the Fermi surface are at 300 K, without spin–orbit coupling. The plasma frequency is Drude's, unscreened. All electrons are taken to have one mean free path λ, which isn't calculated. Correlations that make electrons heavier are left out.", "These are the figures of the magnetic order that is given, and can change much with that order.", "The remaining notes are on the crystal's structure and ground state.", "Without a U, r²SCAN can turn an insulating sulfide or selenide with moments into a metal, as r²SCAN did GaV₄S₈ in our tests, though most such metals had no gap in HSE06 either.", "r²SCAN can give a metal moments that are too large, or that the real one lacks, and can choose the wrong order."], "caution": "Some of these results are doubtful; see the notes after them.", "values": {"plasma_frequency_eV": 1.47, "rms_fermi_velocity_1e5_m_per_s": 2.56, "resistivity_times_mean_free_path_1e-16_ohm_m2": 63.8, "lowest_plasma_frequency_eV": 0.23, "highest_plasma_frequency_eV": 2.5, "resistivity_times_mean_free_path_along_best_axis_1e-16_ohm_m2": 22.3, "resistivity_times_mean_free_path_along_worst_axis_1e-16_ohm_m2": null}, "structure": {"cell": {"a": 8.14, "b": 3.617, "c": 8.902, "beta": 111.71}, "sites": [["K", "2e", 0.2264, 0.25, 0.2616], ["Cu", "2e", 0.0779, 0.25, 0.6003], ["Mn", "2e", 0.6762, 0.25, 0.1489], ["S", "2e", 0.1334, 0.25, 0.869], ["S", "2e", 0.5267, 0.25, 0.864], ["S", "2e", 0.7683, 0.25, 0.4364]], "relaxed_in": "r²SCAN", "starting_structure": "a calculated one from the Alexandria database"}, "ground_state": {"method": "r²SCAN", "program": "dft", "energy_above_hull_meV_per_atom": 15, "magnetic_order": "antiferromagnetic", "kind_of_order_is_decided_in_this_method": false}, "notes_on_the_results": {"notes": ["The plasma frequency is 2.50 eV along b, 0.42 at 2° from the normal to the bc plane and 0.23 at 2° from c, with a root mean square of 1.47. On their own k-mesh, these sums have 0.26 states per eV and atom at the Fermi level.", "The resistivity times λ is 22.3 × 10⁻¹⁶ Ω m² along b, 549 at 10° from a and 2600 at 10° from the normal to the ab plane, with a harmonic mean of 63.8. A product of over 999 isn't given as a value, since it is only rough, and the k-mesh's noise can make it far too low.", "Its free electrons move almost only along one direction. Such a metal often opens a gap by a Peierls distortion, which needs a larger cell or less symmetry than the relaxation allows.", "In this method it has few carriers, whose number rests on a slight overlap of the bands, so these figures are only rough.", "The remaining notes are on the crystal's structure and ground state.", "The magnetic order is undecided, since the lowest states are too close to rank with confidence."]}, "run_times": {"this_property": ["r²SCAN single point with band energies, 5 runs (24 atoms, 192 k-points, spin-polarised): from 1.7 min (bands at 52 k-points) to 3.5 min (bands at 320 k-points) on 16 vCPUs (Intel Xeon), summing to 13 min.", "BoltzTraP2, band interpolation and Boltzmann transport, 3 runs (24 atoms, 16 bands): from 4 s (52 irreducible k-points) to 6 s (333 irreducible k-points) on 4 vCPUs (AMD EPYC), summing to 14 s.", "Together these used 3.4 vCPU-hours."]}}